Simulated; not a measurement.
{"formula": "La4Os6O19", "space_group": "I23", "property": "surface energy and work function", "of": {"face": "(1 0 0)", "termination": "2 O, with O at 0.96 Å beneath it as cut"}, "method": {"name": "r²SCAN on a slab", "program": "dft", "known_error": "In our r²SCAN tests on four faces of Fe and Ni, work functions were 0.25 to 1.0 eV too low, and Fe's mean surface energy matched measurement; other magnets' are untested."}, "notes": ["The slab was started in the crystal's magnetic order, and no other was tried at the face.", "The surface stress is rough: in our test on one face of a metal, it went from 0.8 to 1.9 N/m with the mesh and the thickness.", "The moments are sizes, for each element's outermost atoms, however deep those lie. Each is within a sphere whose radius is about 0.4 of its atom's shortest bond, so a change in that bond at the face changes the value by that alone.", "The cut isn't flat, but goes round some atoms.", "The cut breaks 19.6 La–O (2.53 to 2.94 Å) and 4.9 Os–O (2.00 Å) bonds per nm², for the two new faces together.", "The slab is bare and stoichiometric. A learned potential (PET-OMat) chose its cut and starting positions, from which r²SCAN relaxed it. A reconstruction may have been missed, and no other thickness was tried.", "The values leave out spin–orbit coupling.", "The remaining notes are on the crystal's structure and ground state.", "Without a U, r²SCAN can turn an insulating oxide or halide with moments into a metal.", "The magnetic orders were compared without spin–orbit coupling, which is strong on Os, and can change which is lowest.", "r²SCAN can give a metal moments that are too large, or that the real one lacks, and can choose the wrong order."], "caution": "The crystal's structure or ground state is in some doubt; see the notes after the results.", "structure": {"cell": {"a": 9.048}, "sites": [["La", "8c", 0.1594, 0.1594, 0.1594], ["Os", "12e", 0.3649, 0.5, 0], ["O", "2a", 0, 0, 0], ["O", "12d", 0.3237, 0, 0], ["O", "24f", 0.0226, 0.3441, 0.7169]], "relaxed_in": "r²SCAN", "starting_structure": "a measured one from the Crystallography Open Database", "slab": {"atoms": 87, "thickness_A": 13.6, "surface_cell": {"a": 9.04, "b": 9.05, "gamma": 90.0}}}, "values": {"surface_energy_J_per_m2": 1.54, "work_function_eV": 4.63, "tensile_surface_stress_averaged_over_directions_N_per_m": -0.5, "outer_atoms_move_out_from_slab_middle_A": {"O": -0.05}, "moment_within_spheres_of_topmost_atoms_μB": {"Os": 0.38}, "their_moment_within_spheres_in_the_crystal_μB": {"Os": 0.63}}, "ground_state": {"method": "r²SCAN", "program": "dft", "energy_above_hull_meV_per_atom": 0, "magnetic_order": "ferrimagnetic"}, "notes_on_the_results": {"notes": ["The remaining notes are on the crystal's structure and ground state.", "In its magnetic order, a distortion shifts atoms by up to 0.01 Å, which is averaged out in the structure that is given.", "Spin–orbit coupling takes the ground state's density of states at the Fermi level from 0.03 to 0.09 per eV per atom."]}, "run_times": {"this_property": ["The learned potential PET-OMat, first guess at the structure, which DFT may not use (29 atoms): 11 s on 4 vCPUs (AMD EPYC).", "The learned potential PET-OMat, screening and relaxations of candidate slabs, 4 runs: from 2.9 min (at most 96 atoms, 1 face) to 8.7 min (at most 159 atoms, 4 faces) on 16 vCPUs (AMD EPYC), summing to 19 min.", "r²SCAN relaxation in a fixed cell, 4 runs (spin-polarised, cell with vacuum): from 4.5 min (58 atoms, 25 k-points, 9 steps) to 21 min (87 atoms, 15 k-points, 20 steps) on 16 vCPUs (AMD EPYC), summing to 49 min.", "r²SCAN relaxation in a fixed cell (87 atoms, 16 k-points, spin-polarised, cell with vacuum, 8 steps): 12 s on one H100 GPU.", "r²SCAN single point, 5 runs (spin-polarised): from 3.2 min (58 atoms, 49 k-points, cell with vacuum) to 8.1 min (87 atoms, 35 k-points, cell with vacuum) on 16 vCPUs (AMD EPYC), summing to 27 min.", "r²SCAN single point, 3 runs (spin-polarised): from 9 s (29 atoms, 539 k-points) to 24 s (87 atoms, 35 k-points, cell with vacuum) on one H100 GPU, summing to 43 s.", "r²SCAN single point with band energies (87 atoms, 35 k-points, bands at 17 k-points, spin-polarised, cell with vacuum): 10 min on 16 vCPUs (AMD EPYC).", "Together these used 28 vCPU-hours and 55 s of an H100.", "These runs were for 5 cuts of its faces together."]}}